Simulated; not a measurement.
{"series": "Cr through sheets with one metal vacancy", "what_changes": "the sheet", "about": "These values are gathered from the members' own records, and the series may have further members that aren't given here. A pair of members is compared in the methods that have both. The methods disagree on it if two put it in opposite orders, each by more than any stated margin, and it's otherwise too close to tell if one is within that margin. Signs are counted likewise. A percentage is null where the mean size is within the margin. Agreement between methods doesn't show that they're right.", "quantities": [{"quantity": "the barrier for one neutral atom to pass through, from where it lands on the upper face (0 where it falls into the opening; a low one can hide a deep trap, as it leaves out the energy to get away), in eV", "methods_and_checks": ["Plane-wave PAW DFT in our DFT code, on a neutral, free-standing sheet. r²SCAN+rVV10 (in TaS₂ and NbS₂, rev-vdW-DF2) relaxed the minima and paths, which the learned potential PET-MAD-S 1.6 proposed, and the other functionals are single points at its structures. The barriers are unchecked, as we found no measured one for a metal's passage through a known opening. Against related measurements, mostly on supported sheets or bulk crystals, r²SCAN+rVV10 missed two of our marks. Taking a top under the free atom's energy plus 0.3 eV as passable, it gave 4 of 5 reported outcomes (3 of them inferred with DFT's help), but not the only one that was blocked, Au at bilayer silica. For K on graphene it gave a binding 46% (0.46 eV) stronger, and a height just over 7% lower, than those on graphite, against marks of 25% and 7%. It met our marks on 6 bond lengths in graphene's holes (1.2% off on average; 4 are EXAFS fits of N-doped carbon powders) and on adatoms' sites and magnetism (5 of 6 right, but not Co's site). The search can miss a lower path or minimum. A second one, with other random starts and twice the effort, moved 5 of 58 random cases' barriers by over 0.1 eV: one down by 0.4 eV (53%), and four up by 8 to 14%. Another learned potential led DFT to a barrier over 0.1 eV lower in 2 of 27 (by 4 to 5%), and to such a deeper minimum in 1 of 28 (by 7% of its binding). Cells about twice as large moved 10 barriers by 0.05 eV on average (1.5% of their mean, but 45% of the smallest), and their binding energies by up to 7%, though the cases that depend most on the k-mesh weren't among them. In 4 cases VASP, on the same structures, differed by up to 0.02 eV in the barrier (at most 8%) and up to 0.13 eV in the binding energy (29% of that one)."], "members": [{"member": "monolayer 1H-MoSe₂", "note": "From above the atom relaxes as far as it does from below, so no barrier was found on the way in. What holds it back is the depth of its minimum. In r²SCAN+rVV10 the opening holds the atom 7.7 eV more tightly than the perfect sheet does, so getting away costs more than passing.", "r²SCAN+rVV10": 0.0}, {"member": "monolayer 1H-MoS₂", "note": "From above the atom relaxes as far as it does from below, so no barrier was found on the way in. What holds it back is the depth of its minimum. In r²SCAN+rVV10 the opening holds the atom 8.8 eV more tightly than the perfect sheet does, so getting away costs more than passing.", "r²SCAN+rVV10": 0.0}, {"member": "monolayer 1H-MoTe₂", "note": "A trap lies on the path, out of which the atom has to climb about 4.4 eV in r²SCAN+rVV10, more than the barrier from above. In r²SCAN+rVV10 the opening holds the atom 5.8 eV more tightly than the perfect sheet does, so getting away costs more than passing.", "r²SCAN+rVV10": 0.12, "HSE06+rVV10": 0.11, "rev-vdW-DF2": 0.11, "RPBE": 0.11}, {"member": "monolayer 1H-TaS₂", "note": "From above the atom relaxes as far as it does from below, so no barrier was found on the way in. What holds it back is the depth of its minimum. In rev-vdW-DF2 the opening holds the atom 4.9 eV more tightly than the perfect sheet does, so getting away costs more than passing.", "rev-vdW-DF2": 0.0}, {"member": "monolayer 1H-WSe₂", "note": "From above the atom relaxes as far as it does from below, so no barrier was found on the way in. What holds it back is the depth of its minimum. Another drop stopped further out, at a height of 3.1 Å and 6.5 eV higher in r²SCAN+rVV10, and the hop in from there wasn't climbed. In r²SCAN+rVV10 the opening holds the atom 7.8 eV more tightly than the perfect sheet does, so getting away costs more than passing.", "r²SCAN+rVV10": 0.0}, {"member": "monolayer 1H-WS₂", "note": "From above the atom relaxes as far as it does from below, so no barrier was found on the way in. What holds it back is the depth of its minimum. In r²SCAN+rVV10 the opening holds the atom 8.7 eV more tightly than the perfect sheet does, so getting away costs more than passing.", "r²SCAN+rVV10": 0.0}, {"member": "monolayer 1T-PtSe₂", "note": "From above the atom relaxes as far as it does from below, so no barrier was found on the way in. What holds it back is the depth of its minimum. Another drop stopped further out, at a height of 0.6 Å and 2.9 eV higher in r²SCAN+rVV10, and the hop in from there wasn't climbed. From below, another drop stopped further out, at a height of -1.4 Å and 3.5 eV higher in r²SCAN+rVV10, and the hop in from there wasn't climbed. In r²SCAN+rVV10 the opening holds the atom 5.7 eV more tightly than the perfect sheet does, so getting away costs more than passing. The finer k-mesh moved r²SCAN+rVV10's binding energy from 7.01 to 7.40 eV, so it probably depends on the cell's size too.", "r²SCAN+rVV10": 0.0}]}, {"quantity": "the atom's binding energy in the deepest minimum that was found at the opening with the sheet's atoms in their places, from the free atom (positive where it binds), in eV", "methods_and_checks": ["Plane-wave PAW DFT in our DFT code, on a neutral, free-standing sheet. r²SCAN+rVV10 (in TaS₂ and NbS₂, rev-vdW-DF2) relaxed the minima and paths, which the learned potential PET-MAD-S 1.6 proposed, and the other functionals are single points at its structures. The barriers are unchecked, as we found no measured one for a metal's passage through a known opening. Against related measurements, mostly on supported sheets or bulk crystals, r²SCAN+rVV10 missed two of our marks. Taking a top under the free atom's energy plus 0.3 eV as passable, it gave 4 of 5 reported outcomes (3 of them inferred with DFT's help), but not the only one that was blocked, Au at bilayer silica. For K on graphene it gave a binding 46% (0.46 eV) stronger, and a height just over 7% lower, than those on graphite, against marks of 25% and 7%. It met our marks on 6 bond lengths in graphene's holes (1.2% off on average; 4 are EXAFS fits of N-doped carbon powders) and on adatoms' sites and magnetism (5 of 6 right, but not Co's site). The search can miss a lower path or minimum. A second one, with other random starts and twice the effort, moved 5 of 58 random cases' barriers by over 0.1 eV: one down by 0.4 eV (53%), and four up by 8 to 14%. Another learned potential led DFT to a barrier over 0.1 eV lower in 2 of 27 (by 4 to 5%), and to such a deeper minimum in 1 of 28 (by 7% of its binding). Cells about twice as large moved 10 barriers by 0.05 eV on average (1.5% of their mean, but 45% of the smallest), and their binding energies by up to 7%, though the cases that depend most on the k-mesh weren't among them. In 4 cases VASP, on the same structures, differed by up to 0.02 eV in the barrier (at most 8%) and up to 0.13 eV in the binding energy (29% of that one)."], "members": [{"member": "monolayer 1H-MoSe₂", "r²SCAN+rVV10": 8.89, "HSE06+rVV10": 8.48, "rev-vdW-DF2": 9.49, "RPBE": 8.59}, {"member": "monolayer 1H-MoS₂", "r²SCAN+rVV10": 10.17, "HSE06+rVV10": 9.8, "rev-vdW-DF2": 10.73, "RPBE": 9.77}, {"member": "monolayer 1H-MoTe₂", "r²SCAN+rVV10": 6.95, "HSE06+rVV10": 6.55, "rev-vdW-DF2": 7.44, "RPBE": 6.67}, {"member": "monolayer 1H-TaS₂", "rev-vdW-DF2": 8.53, "r²SCAN+rVV10": 8.38, "RPBE": 7.85}, {"member": "monolayer 1H-WSe₂", "r²SCAN+rVV10": 8.71, "HSE06+rVV10": 8.39, "rev-vdW-DF2": 9.25, "RPBE": 8.37}, {"member": "monolayer 1H-WS₂", "r²SCAN+rVV10": 9.72, "HSE06+rVV10": 9.27, "rev-vdW-DF2": 10.37, "RPBE": 9.39}, {"member": "monolayer 1T-PtSe₂", "note": "The finer k-mesh moved r²SCAN+rVV10's binding energy from 7.01 to 7.40 eV, so it probably depends on the cell's size too.", "r²SCAN+rVV10": 7.4, "HSE06+rVV10": 7.14, "rev-vdW-DF2": 6.9, "RPBE": 6.31}], "agreement": {"margin": 0.1, "all methods": {"on_each_member's_sign": {"agree": 7, "disagree": 0}, "on_each_pair's_order": {"agree": 19, "disagree": 1, "too_close_to_tell": 1}}, "rev-vdW-DF2 against r²SCAN+rVV10": {"on_each_member's_sign": {"agree": 7, "disagree": 0}, "on_each_pair's_order": {"agree": 20, "disagree": 1}, "mean_difference": 0.356, "mean_absolute_difference_as_percent_of_the_mean_size": 5.8, "mean_absolute_difference_in_changes_between_members_as_percent_of_their_mean_size": 29.8}, "RPBE against r²SCAN+rVV10": {"on_each_member's_sign": {"agree": 7, "disagree": 0}, "on_each_pair's_order": {"agree": 20, "disagree": 1}, "mean_difference": -0.467, "mean_absolute_difference_as_percent_of_the_mean_size": 5.4, "mean_absolute_difference_in_changes_between_members_as_percent_of_their_mean_size": 20.0}, "HSE06+rVV10 against r²SCAN+rVV10": {"on_each_member's_sign": {"agree": 6, "disagree": 0}, "on_each_pair's_order": {"agree": 14, "disagree": 0, "too_close_to_tell": 1}, "mean_difference": -0.368, "mean_absolute_difference_as_percent_of_the_mean_size": 4.3, "mean_absolute_difference_in_changes_between_members_as_percent_of_their_mean_size": 5.4}}}]}